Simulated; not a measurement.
{"formula": "Zr2TaFe", "space_group": "P4mm", "property": "magnetic ground state among collinear orders", "method": {"name": "r²SCAN", "program": "dft", "known_error": "On metals of V to Ni other than oxides and halides in our tests, it told rightly whether a magnet has a net moment or is an antiferromagnet in 82 of 96, made strong magnets' net moments 14% too large on average, and gave moments to 13 of 22 that have no magnetic order. Its competing phases and elements may have used any of our builds. Put on one zero, their energies agreed within 0.13 meV per atom in nine of ten, but about one magnetic run in fifty ended in another state."}, "notes": ["The moments are spins alone, and a site's is that within a sphere whose radius is about 0.4 of its atom's shortest bond.", "A label such as Zr1 counts that element's sites, in the structure's order.", "The values with spin–orbit coupling rest on a further run, with no atom moved and the spins started along c. All the others leave it out.", "Moments that are too large can reverse the polarisation's sign, as they do in iron.", "r²SCAN puts the magnetic metals Cr, Fe and Co too low in energy beside many of their compounds, so one that has been made can seem unstable, most of all where that element is among its competing phases.", "In our tests r²SCAN made most magnetic metals' net moments too large, a few by over half. A weak moment can be several times too large, and even a large one may not be real."], "caution": "Some of these results are doubtful; see the notes after them.", "structure": {"cell": {"a": 3.141, "c": 7.55}, "sites": [["Zr", "1a", 0, 0, 0], ["Zr", "1b", 0.5, 0.5, 0.311], ["Ta", "1a", 0, 0, 0.5853], ["Fe", "1b", 0.5, 0.5, 0.766]], "relaxed_in": "r²SCAN", "starting_structure": "a calculated one from the Alexandria database"}, "values": {"magnetic_order": "ferromagnetic", "kind_of_order_is_decided_in_this_method": false, "net_moment_μB_per_formula_unit": 1.31, "magnetisation_T": 0.21, "site_moments_μB": {"Zr1": -0.1, "Zr2": 0.07, "Ta": -0.24, "Fe": 1.78}, "spin_polarisation_at_fermi_level_percent": -17, "with_spin_orbit": {"sizes_of_spin_moments_μB": {"Ta": 0.23, "Fe": 1.78}, "net_spin_moment_μB_per_formula_unit": 1.31}, "without_it_on_the_same_k_points": {"sizes_of_spin_moments_μB": {"Ta": 0.24, "Fe": 1.78}, "net_spin_moment_μB_per_formula_unit": 1.3}, "list_of_orders": [{"order": "parallel spins", "energy_meV_per_magnetic_atom": 0}, {"order": "spins opposed in none of the Fe–Fe pairs at 3.14 Å, none at 4.44 Å and all at 7.55 Å", "energy_meV_per_magnetic_atom": 2.7}, {"order": "spins opposed in 1/4 of the Fe–Fe pairs at 3.14 Å, half at 4.44 Å and none at 7.55 Å", "energy_meV_per_magnetic_atom": 50}, {"order": "spins opposed in half of the Fe–Fe pairs at 3.14 Å, all at 4.44 Å and none at 7.55 Å", "energy_meV_per_magnetic_atom": 53}, {"order": "spins opposed in all of the Fe–Fe pairs at 3.14 Å, none at 4.44 Å and none at 7.55 Å", "energy_meV_per_magnetic_atom": 124}]}, "ground_state": {"method": "r²SCAN", "program": "dft", "energy_above_hull_meV_per_atom": 111}, "notes_on_the_results": {"notes": ["By their coarse meshes of k-points, the list's energies can be several meV off.", "The polarisation is averaged over about 0.1 eV, and is negative since it favours the minority spin.", "The magnetic order is undecided, since the lowest states are too close to rank with confidence. One of them has opposed spins and no net moment, and the values are for another.", "This is the lowest state found from 13 collinear starts. The list's distances and energies, per Fe, are from rougher runs with fewer k-points, on the structure relaxed from parallel spins. With the two compared states relaxed and with the full k-points, the best other state lies 1.7 meV per Fe higher. The list leaves out further states, from +81 up."]}}